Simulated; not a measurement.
{"formula": "FeTaSe3", "space_group": "Cmc2_1", "property": "plasma frequency and Fermi velocity", "method": {"name": "r²SCAN+rVV10", "program": "The DFT code and BoltzTraP2 26.3.1", "known_error": "In our tests on 28 metals, its plasma frequencies missed the measured ones by 13% in the median and were mostly too high, most of all in the magnets Fe and FeSn, at 1.7 and 2.6 times the measured."}, "notes": ["BoltzTraP2 interpolated the bands from 677 irreducible k-points. The sums over the Fermi surface are at 300 K, without spin–orbit coupling, averaged over magnetic domains. The plasma frequency is Drude's, unscreened. All electrons are taken to have one mean free path λ, which isn't calculated. Correlations that make electrons heavier are left out.", "These are the figures of the magnetic order that is given, and can change much with that order.", "The remaining notes are on the crystal's structure and ground state.", "r²SCAN+rVV10 can give a metal moments that are too large, or that the real one lacks, and can choose the wrong order."], "caution": "Some of these results are doubtful; see the notes after them.", "structure": {"cell": {"a": 3.529, "b": 20.271, "c": 6.067}, "sites": [["Fe", "4a", 0, 0.1211, 0], ["Ta", "4a", 0, 0.3417, 0.1693], ["Se", "4a", 0, 0.1126, 0.3964], ["Se", "4a", 0, 0.2318, 0.8576], ["Se", "4a", 0, 0.4473, 0.3803]], "relaxed_in": "r²SCAN+rVV10", "starting_structure": "a calculated one from the Alexandria database"}, "values": {"plasma_frequency_eV": 0.66, "rms_fermi_velocity_1e5_m_per_s": 1.74, "resistivity_times_mean_free_path_1e-16_ohm_m2": 215, "lowest_plasma_frequency_eV": 0.35, "highest_plasma_frequency_eV": 0.9, "resistivity_times_mean_free_path_along_best_axis_1e-16_ohm_m2": 133, "resistivity_times_mean_free_path_along_worst_axis_1e-16_ohm_m2": 590}, "ground_state": {"method": "r²SCAN+rVV10", "program": "dft", "energy_above_hull_meV_per_atom": 41, "magnetic_order": "antiferromagnetic"}, "notes_on_the_results": {"notes": ["The plasma frequency is 0.90 eV along a, 0.61 along c and 0.35 along b, with a root mean square of 0.66. On their own k-mesh, these sums have 0.12 states per eV and atom at the Fermi level.", "The resistivity times λ is 133 × 10⁻¹⁶ Ω m² along a, 211 along c and 590 along b, with a harmonic mean of 215.", "In this method it has few carriers, whose number rests on a slight overlap of the bands, so these figures are only rough.", "The remaining notes are on the crystal's structure and ground state.", "The crystal's relaxation began in space group Ama2 with 10 atoms in the primitive cell, and didn't keep that symmetry.", "Another structure of this formula, one built by analogy in space group P2_1/m, lies 30 meV per atom below the crystal.", "The ground state's bands, in r²SCAN+rVV10, touch or overlap only slightly, and that functional can close a real gap."]}, "run_times": {"this_property": ["r²SCAN+rVV10 single point with band energies, 6 runs (20 atoms, 245 k-points, spin-polarised): from 3.4 min (bands at 99 k-points) to 12 min (bands at 320 k-points) on 16 vCPUs (Intel Xeon), summing to 51 min.", "BoltzTraP2, band interpolation and Boltzmann transport, 3 runs (20 atoms, 12 bands): from 4 s (99 irreducible k-points) to 4 s (677 irreducible k-points) on 4 vCPUs (AMD EPYC), summing to 12 s.", "Together these used 14 vCPU-hours."]}}